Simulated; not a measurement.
{"formula": "NpO2I", "space_group": "P2_1/m", "property": "altermagnetism and spin splitting", "method": {"name": "r²SCAN+rVV10", "program": "dft", "known_error": "Its classing of a given order agreed with a second analysis for all 137 antiferromagnets in our tests, so it is as sure as the calculated order and structure."}, "notes": ["These values belong to the calculated collinear order, which may well not be the real one, and another order would have others.", "In the calculated order, spins are opposed in half of the Np–Np pairs at 3.68 Å and in all at 4.02 Å. The real crystal's pattern can be another.", "The values leave out spin–orbit coupling.", "The remaining notes are on the crystal's structure and ground state.", "A partly filled 5f shell has several states in r²SCAN, and a calculation can end in one that is up to 0.1 eV per atom above the lowest, with another gap and another ranking of the magnetic orders. An order of the 5f electrons can distort a crystal far more here than it really does: in our tests it strained a cubic one by 3.5%.", "The moments on neptunium are the spins alone, without the orbital moment, which opposes the spin and is usually as large or larger. The real moments on neptunium, and their order, may be quite different, or they may vanish.", "r²SCAN puts the filled 5f levels of neptunium too high and the empty ones too low, so the real gap may be much wider than r²SCAN's, as it was by 1.5 to 2 eV in our tests of three dioxides.", "The ground state's two gaps alone don't show whether spin–orbit coupling has inverted the bands.", "With spin–orbit coupling a gap in r²SCAN+rVV10 is usually too narrow, unless the bands are inverted, so it needn't be nearer the real one than the gap without.", "r²SCAN+rVV10 can choose the wrong magnetic order, or give one to a crystal that really has none."], "values": {"is_altermagnet": false, "largest_spin_moment_within_a_sphere_μB": 1.78}, "structure": {"cell": {"a": 4.094, "b": 4.025, "c": 11.09, "beta": 100.16}, "sites": [["Np", "2e", 0.0442, 0.25, 0.141], ["O", "2e", 0.5501, 0.25, 0.1439], ["O", "2e", 0.9916, 0.25, 0.9316], ["I", "2e", 0.8158, 0.25, 0.6375]], "relaxed_in": "r²SCAN+rVV10", "starting_structure": "a guess, made by putting other elements into a known structure and scaling its cell"}, "ground_state": {"method": "r²SCAN+rVV10", "program": "dft", "energy_above_hull_meV_per_atom": 193, "magnetic_order": "antiferromagnetic"}, "notes_on_the_results": {"notes": ["It isn't an altermagnet, since a translation takes one spin's atoms to the other's, which makes the two spins' bands the same at every k-point. None of the orders that were searched is one.", "The remaining notes are on the crystal's structure and ground state.", "The crystal's relaxation began in space group Cmcm with 8 atoms in the primitive cell, and didn't keep that symmetry."]}}